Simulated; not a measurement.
{"formula": "Ca5Ga", "space_group": "P4/mmm", "property": "electric field gradients and quadrupole couplings", "method": {"name": "r²SCAN", "program": "dft", "known_error": "In our tests on 74 crystals, 83 quadrupole couplings of various elements lay typically 10% from the measured ones, and within 25% four times in five, though small ones can be far off."}, "notes": ["The gradients are for atoms at rest. Vzz is the tensor's principal value of largest size. A coupling is the size of eQVzz/h, for the isotope's tabulated quadrupole moment Q (Stone, IAEA, INDC(NDS)-0833, 2021). A site's number counts its element's sites in the structure's order."], "caution": "Some of these results are doubtful; see the notes after them.", "structure": {"cell": {"a": 3.771, "c": 15.348}, "sites": [["Ca", "1a", 0, 0, 0], ["Ca", "2g", 0, 0, 0.3863], ["Ca", "2h", 0.5, 0.5, 0.191], ["Ga", "1d", 0.5, 0.5, 0.5]], "relaxed_in": "r²SCAN", "starting_structure": "a calculated one from the Alexandria database"}, "values": {"sites": {"Ca1": {"Vzz_1e21_V_per_m2": -0.09, "asymmetry": 0.0, "isotope": "43Ca", "quadrupole_coupling_size_MHz": 0.088, "highest_NQR_line_MHz": 0.019}, "Ca2": {"Vzz_1e21_V_per_m2": 0.16, "asymmetry": 0.0, "isotope": "43Ca", "quadrupole_coupling_size_MHz": 0.159, "highest_NQR_line_MHz": 0.034}, "Ca3": {"Vzz_1e21_V_per_m2": null}, "Ga": {"Vzz_1e21_V_per_m2": -2.51, "asymmetry": 0.0, "Vzz_axis": "along c", "isotope": "69Ga", "quadrupole_coupling_size_MHz": 10.4, "highest_NQR_line_MHz": 5.18}}}, "ground_state": {"method": "r²SCAN", "program": "dft", "energy_above_hull_meV_per_atom": 50, "magnetic_order": "none"}, "notes_on_the_results": {"notes": ["In 10²¹ V/m², Vzz comes out as −0.02 (asymmetry 0.00) at Ca3. That isn't given as a value, since it changes much with the k-points.", "At Ga, a coarser mesh of k-points changes the gradient by 10%.", "By Löwdin's projections, Ga's p orbital along the axis of Vzz holds 1.02 electrons, and the two across it 0.79 each on average. These counts move charge from anions to cations, so they compare only between sites with like neighbours, and to about 0.03 electron. In our tests such counts followed large changes of a gradient, but not always those of about 10%.", "At Ca1 and Ca2, a coarser mesh of k-points may change the gradient by up to a quarter, or by 0.04 × 10²¹ V/m² where it is small."]}, "run_times": {"this_property": ["r²SCAN single point with electric field gradients (6 atoms, 1,800 k-points): 9 s on 16 vCPUs (AMD EPYC).", "r²SCAN single point with electric field gradients (6 atoms, 864 k-points): 14 s on 4 vCPUs (AMD EPYC).", "r²SCAN single point (6 atoms, 392 k-points): 17 s on 4 vCPUs (AMD EPYC).", "Together these used 4.5 vCPU-minutes."]}}